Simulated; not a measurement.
{"formula": "YCu3Zn2", "space_group": "P6/mmm", "property": "electric field gradients and quadrupole couplings", "method": {"name": "r²SCAN", "program": "dft", "known_error": "In our tests on 74 crystals, 83 quadrupole couplings of various elements lay typically 10% from the measured ones, and within 25% four times in five, though small ones can be far off."}, "notes": ["The gradients are for atoms at rest. Vzz is the tensor's principal value of largest size. A coupling is the size of eQVzz/h, for the isotope's tabulated quadrupole moment Q (Stone, IAEA, INDC(NDS)-0833, 2021)."], "caution": "Some of these results are doubtful; see the notes after them.", "values": {"sites": {"Y": {"Vzz_1e21_V_per_m2": 1.4, "asymmetry": 0.0}, "Cu": {"Vzz_1e21_V_per_m2": -1.9, "asymmetry": 0.94, "Vzz_axis": "at right angles to c", "isotope": "63Cu", "quadrupole_coupling_size_MHz": 10.1, "highest_NQR_line_MHz": 5.74}, "Zn": {"Vzz_1e21_V_per_m2": -4.65, "asymmetry": 0.0, "isotope": "67Zn", "quadrupole_coupling_size_MHz": 13.7, "highest_NQR_line_MHz": 4.12}}}, "structure": {"cell": {"a": 5.151, "c": 4.008}, "sites": [["Y", "1a", 0, 0, 0], ["Cu", "3g", 0.5, 0, 0.5], ["Zn", "2c", "1/3", "2/3", 0]], "relaxed_in": "r²SCAN", "starting_structure": "a calculated one from the Alexandria database"}, "ground_state": {"method": "r²SCAN", "program": "dft", "energy_above_hull_meV_per_atom": 38, "magnetic_order": "none"}, "notes_on_the_results": {"notes": ["At Cu, a coarser mesh of k-points changes the gradient by 7%.", "By Löwdin's projections, Cu's d orbitals hold 9.78 electrons, and dxy + dx²−y² − (dxz + dyz)/2 − dz² is 0.00, with z along the axis of Vzz. These counts move charge from anions to cations, so they compare only between sites with like neighbours, and to about 0.03 electron. A positive imbalance makes Vzz more positive, but uneven p orbitals, which aren't counted, often outweigh it.", "At Y and Zn, a coarser mesh of k-points may change the gradient by up to a quarter, or by 0.04 × 10²¹ V/m² where it is small.", "Where the asymmetry is near 1, Vzz's sign and axis say little.", "The remaining notes are on the crystal's structure and ground state.", "Another structure of this formula, one built by analogy with a form of CeCu₃Al₂, in space group Cmmm, lies 38 meV per atom below the crystal."]}, "run_times": {"this_property": ["r²SCAN single point with electric field gradients, 2 runs (6 atoms): 40 s (2,352 k-points) and 67 s (5,120 k-points) on 4 vCPUs (Intel Xeon).", "r²SCAN single point (6 atoms, 1,300 k-points): 29 s on 4 vCPUs (Intel Xeon).", "Together these used 9.1 vCPU-minutes."]}}